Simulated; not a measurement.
{"formula": "Co6OF11", "space_group": "Cm", "property": "magnetic ground state among collinear orders", "method": {"name": "r²SCAN+U (U = 2.3 eV on Co)", "program": "dft", "known_error": "On oxides and halides with a U in our tests, it told rightly whether a magnet has a net moment or is an antiferromagnet in 158 of 184, missed measured ordered moments by 0.3 μB on average, and gave an order to 10 of 11 that really have none. Its competing phases and elements may have used any of our builds. Put on one zero, their energies agreed within 0.13 meV per atom in nine of ten, but about one magnetic run in fifty ended in another state."}, "notes": ["The moments are spins alone, and a site's is that within a sphere whose radius is about 0.4 of its atom's shortest bond.", "A label such as Co1 counts that element's sites, in the structure's order.", "In our tests on five chlorides and bromides, the gap in r²SCAN with a U was up to 1.5 eV too narrow. We have tested no fluoride, whose gap may be several eV too narrow."], "caution": "Some of these results are doubtful; see the notes after them.", "values": {"magnetic_order": "ferrimagnetic", "kind_of_order_is_decided_in_this_method": true, "net_moment_μB_per_formula_unit": 1.0, "magnetisation_T": 0.056, "site_moments_μB": {"Co1": -2.58, "Co2": 2.8, "Co3": -2.57, "Co4": 2.62, "Co5": 2.63, "Co6": -2.64, "O": 0.36, "F6": 0.04, "F7": 0.05}, "list_of_orders": [{"order": "the ground state's order (spins opposed in none of the Co1–Co3 pairs at 3.11 Å, none of the Co4–Co5 pairs at 3.17 Å, none of the Co2–Co4 pairs at 3.19 Å, all of the Co2–Co3 pairs at 3.39 Å, all of the Co1–Co2 pairs at 3.44 Å, all of the Co4–Co6 pairs at 3.69 Å and all of the Co1–Co4 pairs at 3.70 Å)", "energy_meV_per_magnetic_atom": -31}, {"order": "spins opposed in none of the Co1–Co3 pairs at 3.11 Å, all of the Co4–Co5 pairs at 3.17 Å, none of the Co2–Co4 pairs at 3.19 Å, all of the Co2–Co3 pairs at 3.39 Å, all of the Co1–Co2 pairs at 3.44 Å, all of the Co4–Co6 pairs at 3.69 Å and all of the Co1–Co4 pairs at 3.70 Å", "energy_meV_per_magnetic_atom": -28}, {"order": "spins opposed in none of the Co1–Co3 pairs at 3.11 Å, none of the Co4–Co5 pairs at 3.17 Å, all of the Co2–Co4 pairs at 3.19 Å, all of the Co2–Co3 pairs at 3.39 Å, all of the Co1–Co2 pairs at 3.44 Å, none of the Co4–Co6 pairs at 3.69 Å and all of the Co1–Co4 pairs at 3.70 Å", "energy_meV_per_magnetic_atom": -28}, {"order": "spins opposed in all of the Co1–Co3 pairs at 3.11 Å, none of the Co4–Co5 pairs at 3.17 Å, all of the Co2–Co4 pairs at 3.19 Å, none of the Co2–Co3 pairs at 3.39 Å, all of the Co1–Co2 pairs at 3.44 Å, 1/3 of the Co4–Co6 pairs at 3.69 Å and all of the Co1–Co4 pairs at 3.70 Å", "energy_meV_per_magnetic_atom": -16.4}, {"order": "parallel spins", "energy_meV_per_magnetic_atom": 0}]}, "structure": {"cell": {"a": 9.091, "b": 6.661, "c": 7.258, "beta": 110.01}, "sites": [["Co", "2a", 0, 0, 0], ["Co", "2a", 0.0066, 0, 0.4736], ["Co", "2a", 0.3214, 0, 0.3314], ["Co", "2a", 0.3313, 0, 0.8268], ["Co", "2a", 0.663, 0, 0.1588], ["Co", "2a", 0.668, 0, 0.6543], ["O", "2a", 0.094, 0, 0.2949], ["F", "2a", 0.232, 0, 0.0309], ["F", "2a", 0.4346, 0, 0.626], ["F", "2a", 0.5563, 0, 0.3588], ["F", "2a", 0.7665, 0, 0.9533], ["F", "2a", 0.9046, 0, 0.686], ["F", "4b", 0.1614, 0.1957, 0.6578], ["F", "4b", 0.3308, 0.3064, 0.3331], ["F", "4b", 0.4991, 0.1964, 0.9894]], "relaxed_in": "r²SCAN+U (U = 2.3 eV on Co)", "starting_structure": "a calculated one from the Alexandria database"}, "ground_state": {"method": "r²SCAN+U", "program": "dft", "energy_above_hull_meV_per_atom": 25}, "notes_on_the_results": {"notes": ["By their coarse meshes of k-points, the list's energies can be several meV off.", "Spins are parallel out to 3.22 Å, and opposed in all of the Co2–Co3 pairs at 3.36 Å and in all of the Co1–Co2 pairs at 3.42 Å.", "This is the lowest state found from 47 collinear starts. The list's distances and energies, per Co, are from rougher runs with fewer k-points, on the structure relaxed from parallel spins. With the two compared states relaxed and with the full k-points, this state lies 37 meV per Co below parallel spins. The list leaves out further states, from −27 up.", "The electrons with a U may settle in several states, and this is the lowest that a search found in this cell."]}}